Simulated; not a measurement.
{"formula": "Nb3V8In", "space_group": "P3m1", "property": "plasma frequency and Fermi velocity", "method": {"name": "r²SCAN", "program": "The DFT code and BoltzTraP2 26.3.1", "known_error": "In our tests on 28 metals, its plasma frequencies missed the measured ones by 13% in the median and were mostly too high, most of all in the magnets Fe and FeSn, at 1.7 and 2.6 times the measured."}, "notes": ["BoltzTraP2 interpolated the bands from 357 irreducible k-points. The sums over the Fermi surface are at 300 K, without spin–orbit coupling. The plasma frequency is Drude's, unscreened. All electrons are taken to have one mean free path λ, which isn't calculated. Correlations that make electrons heavier are left out."], "structure": {"cell": {"a": 5.05, "c": 8.276}, "sites": [["Nb", "1a", 0, 0, 0], ["Nb", "1a", 0, 0, 0.3696], ["Nb", "1b", "1/3", "2/3", 0.4905], ["V", "1c", "2/3", "1/3", 0.4346], ["V", "1c", "2/3", "1/3", 0.9395], ["V", "3d", 0.4998, 0.5002, 0.1855], ["V", "3d", 0.8366, 0.1634, 0.6762], ["In", "1b", "1/3", "2/3", 0.8691]], "relaxed_in": "r²SCAN", "starting_structure": "a calculated one from the Alexandria database"}, "values": {"plasma_frequency_eV": 2.43, "rms_fermi_velocity_1e5_m_per_s": 1.89, "resistivity_times_mean_free_path_1e-16_ohm_m2": 17.2, "lowest_plasma_frequency_eV": 1.66, "highest_plasma_frequency_eV": 2.74, "resistivity_times_mean_free_path_along_best_axis_1e-16_ohm_m2": 14.0, "resistivity_times_mean_free_path_along_worst_axis_1e-16_ohm_m2": 32.0}, "ground_state": {"method": "r²SCAN", "program": "dft", "energy_above_hull_meV_per_atom": 76, "magnetic_order": "none"}, "notes_on_the_results": {"notes": ["The plasma frequency is 2.74 eV in the ab plane and 1.66 along c, with a root mean square of 2.43. On their own k-mesh, these sums have 0.96 states per eV and atom at the Fermi level.", "The resistivity times λ is 14.0 × 10⁻¹⁶ Ω m² in the ab plane and 32.0 along c, with a harmonic mean of 17.2."]}, "run_times": {"this_property": ["r²SCAN single point with band energies (12 atoms, 288 k-points, bands at 54 k-points): 37 s on 4 vCPUs (Intel Xeon).", "r²SCAN single point with band energies, 4 runs (12 atoms, 288 k-points): from 11 s (bands at 147 k-points) to 28 s (bands at 320 k-points) on 16 vCPUs (AMD EPYC), summing to 92 s.", "BoltzTraP2, band interpolation and Boltzmann transport, 3 runs (12 atoms): from 4 s (9 bands, 54 irreducible k-points) to 5 s (10 bands, 357 irreducible k-points) on 4 vCPUs, summing to 13 s.", "Together these used 28 vCPU-minutes."]}}